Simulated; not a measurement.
{"material": "amorphous SiO₂/largely crystalline HfO₂ with an oxide layer of 75% Nb and 25% Be", "family": "dipole layers between amorphous silica and largely crystalline hafnia", "design": {"dopant": "Nb", "codopant": "Be", "share": 25}, "added_cations_1e14_per_cm2": {"Be": 1.81, "Nb": 5.44}, "method": "Learned potentials made this structure. NEP89 quenched the two films, and PET-MAD relaxed them, and then, with every mass set to 25 u, melted the middle of the stack at 5000 K, held it at 3200 K for 4.5 ps, cooled it to 1400 K in 9 ps and then to 100 K, and relaxed it. r²SCAN at 500 eV (PAW, Γ point, dipole correction) then relaxed it for up to 12 steps, towards 0.12 eV/Å. Atoms tagged 0 stayed where the potentials put them, and those tagged 2 moved as one body. The undoped stacks' and crystalline oxides' values were calculated beforehand in the DFT code, with the same PAW files. A threshold shift is the vacuum step of a blank, which is the same stack with a layer of HfO₂, less this stack's.", "check_against_measurements": "This method missed its check: for six elements, differences between mean shifts were 0.32 V off, where 0.25 was allowed and predicting no change gives 0.44. That supports a large change's direction, and not its size. The other quantities are unchecked. No measured shift was compared for Be. No measured shift was compared for Nb.", "limits": "There is no silicon channel, gate metal or fixed charge, and the layer was put at the interface by hand. The potentials have no explicit long-range electrostatics. PET-MAD's energies favour large dipoles more than r²SCAN's do, so it probably exaggerates differences between layers. The slab's free faces can set its gap. The melt's height is fixed by an assumed volume for each oxide, which the added thickness mostly repeats.", "note": "This is one small glass. Its step scatters from glass to glass by 0.6 to 1.2 V, depending on the layer, so only the mean of many is a prediction. A state's shares are as the DFT code divides it among the atoms, and another division would give other shares.", "zero_of_the_shifts": "The blank only adds HfO₂ to HfO₂, which should shift nothing, yet its vacuum step lies 0.26 ± 0.05 V from that of the stack with no layer, for an unknown cause. So the zero of these shifts is unsure by about that much, and those from the blank were mostly more negative than the measured ones. This layer's mean shift is negative from the blank and positive from the stack with no layer, so the calculation doesn't show which way it moves a threshold.", "threshold_shift_of_all_cells_V": {"mean": -0.161, "standard_error": 0.064, "cells": 128, "mean_from_the_stack_with_no_layer": 0.104}, "r2SCAN": {"vacuum_step_hafnia_less_silica_eV": -1.301, "slab_gap_eV": 3.435, "highest_filled_state_shares": {"O": 0.95, "Si": 0.02, "Hf": 0.02, "Nb": 0.01, "Be": 0.01}, "lowest_empty_state_shares": {"O": 0.33, "Si": 0.01, "Hf": 0.04, "Nb": 0.62, "Be": 0.0}, "threshold_shift_V": 0.847, "largest_force_left_eV_per_angstrom": 0.062, "dopants": {"Be": {"effective_coordination_number": 2.89, "oxygen_bond_angstrom": 1.547, "share_of_its_oxygens_on_Si": 0.33, "share_of_its_oxygens_on_Hf": 0.17}, "Nb": {"effective_coordination_number": 4.31, "oxygen_bond_angstrom": 1.897, "share_of_its_oxygens_on_Si": 0.25, "share_of_its_oxygens_on_Hf": 0.46}}, "Si_O_Si_bridges": 43, "oxygens_on_one_Si": 10, "O_O_bonds": 0}, "structure_from_the_learned_potentials": {"cell_angstrom": [10.5, 10.5, 29.0], "elements": "O O Si Si Si O O O Si O O Si O O Si O Si O Si Si O O O O O Si O Si O O O O Si O Si Si O O Si O O O O Si O O O O O O Si O O Si O O O O O O Si O Si O Si Si O O O Si Si O O O O O O O Hf O O Hf O Hf O Hf Hf O Hf O Hf Hf O O Hf O O O Hf O O O O O O Hf O O Hf O O Hf O O Hf O Hf O Hf O Hf Hf Hf O Hf O Hf O O O Hf O O O O O O O O O Hf O O Hf O O O O Nb Nb O O Nb O O Nb O O Nb Be O O O O O Nb O Be O", "tags": "1110001110011001101110100001111000000010001001111010111100111110101110002211112111212211122112112221222112211121111121111221221112121211221111121111111111111111111111111", "positions_angstrom": [[6.74, 8.958, 9.914], [1.021, 0.371, 10.199], [1.368, 6.993, 10.759], [5.177, 0.056, 6.745], [10.236, 8.836, 7.13], [8.065, 0.122, 8.444], [3.194, 4.206, 12.071], [3.403, 9.929, 9.817], [4.458, 1.486, 14.03], [1.141, 4.42, 7.524], [4.697, 5.555, 5.564], [2.999, 3.577, 10.547], [5.396, 0.273, 14.613], [2.021, 5.082, 5.159], [1.091, 3.98, 5.958], [2.882, 7.517, 10.661], [3.497, 8.94, 11.105], [6.965, 6.523, 6.707], [10.452, 9.644, 10.263], [5.637, 4.9, 9.537], [1.08, 6.263, 9.338], [5.476, 10.496, 8.308], [8.276, 6.851, 9.111], [4.266, 1.364, 6.346], [8.49, 2.088, 6.715], [3.159, 6.142, 5.69], [2.283, 10.496, 5.374], [6.704, 10.458, 9.333], [8.593, 0.635, 13.694], [2.706, 9.643, 12.28], [5.341, 6.487, 9.887], [9.384, 10.019, 6.335], [2.674, 8.983, 5.888], [4.204, 9.258, 6.465], [2.622, 1.268, 6.358], [8.585, 3.684, 6.371], [8.774, 4.814, 7.552], [2.877, 6.382, 7.277], [2.448, 0.715, 9.503], [6.706, 0.15, 6.138], [2.934, 7.616, 5.006], [1.292, 8.655, 6.719], [0.58, 10.251, 13.617], [8.154, 0.487, 6.866], [1.854, 2.555, 5.779], [9.404, 10.093, 11.452], [3.196, 4.682, 9.303], [4.791, 2.795, 14.922], [5.083, 3.579, 10.486], [9.471, 7.399, 6.938], [5.884, 2.322, 11.369], [7.084, 4.106, 5.78], [2.01, 1.983, 16.793], [2.193, 10.048, 13.764], [6.428, 1.153, 10.398], [4.973, 8.507, 11.624], [10.009, 3.853, 5.525], [5.543, 4.683, 7.928], [1.201, 6.437, 14.824], [1.281, 6.056, 12.088], [8.072, 5.987, 10.463], [4.942, 8.006, 15.852], [9.564, 9.911, 13.101], [2.164, 1.002, 7.918], [6.067, 7.731, 10.724], [2.068, 5.464, 8.34], [3.19, 2.0, 10.148], [4.836, 1.752, 12.448], [7.166, 2.841, 12.253], [8.352, 6.4, 7.57], [6.032, 5.204, 6.454], [10.206, 9.215, 8.711], [9.34, 3.318, 22.35], [1.834, 10.178, 21.731], [7.785, 3.454, 17.742], [5.38, 5.124, 16.668], [2.08, 4.91, 16.996], [4.653, 6.933, 18.446], [3.277, 8.579, 22.179], [1.842, 7.296, 17.959], [7.752, 4.499, 20.35], [8.816, 8.536, 18.351], [9.919, 8.662, 23.994], [5.888, 3.778, 20.951], [1.865, 1.584, 23.656], [3.046, 1.542, 21.993], [5.77, 10.346, 16.48], [5.017, 5.763, 21.112], [6.089, 3.154, 16.456], [4.094, 3.36, 22.145], [8.652, 1.399, 22.145], [0.398, 0.092, 20.034], [2.025, 10.192, 18.766], [6.776, 4.735, 22.89], [5.792, 10.486, 21.05], [9.61, 1.643, 20.343], [9.731, 7.012, 22.108], [7.178, 7.725, 23.921], [5.902, 6.599, 22.969], [9.725, 7.968, 16.314], [9.845, 10.154, 21.854], [1.47, 3.534, 21.856], [1.946, 8.63, 23.809], [6.763, 1.917, 21.278], [7.18, 4.708, 10.023], [0.591, 6.905, 23.569], [1.688, 6.794, 21.871], [5.135, 9.285, 19.439], [6.061, 7.467, 19.938], [2.429, 5.29, 19.994], [1.858, 5.009, 23.879], [3.313, 1.297, 18.423], [1.329, 3.547, 10.514], [7.476, 3.439, 14.974], [8.991, 1.787, 17.441], [9.55, 10.472, 18.207], [8.685, 5.222, 22.11], [7.631, 8.902, 20.02], [1.161, 3.521, 19.828], [7.352, 6.568, 18.378], [0.95, 6.93, 19.906], [2.988, 5.155, 22.17], [0.477, 3.367, 23.55], [2.8, 8.119, 20.284], [8.348, 8.522, 22.516], [9.861, 1.402, 23.837], [3.352, 8.649, 18.409], [10.273, 5.081, 20.304], [3.916, 10.113, 17.196], [7.344, 10.315, 22.513], [3.756, 5.028, 18.312], [9.881, 5.193, 23.89], [7.046, 8.836, 17.172], [5.362, 8.37, 21.732], [7.394, 6.872, 21.503], [10.424, 8.636, 19.816], [3.907, 6.745, 23.231], [4.273, 0.003, 22.417], [5.093, 1.699, 17.43], [4.378, 1.261, 20.227], [8.849, 4.907, 18.68], [1.809, 1.653, 20.264], [5.269, 4.01, 19.096], [0.653, 10.252, 23.443], [9.431, 5.408, 11.052], [2.86, 3.247, 18.75], [10.38, 3.263, 18.268], [9.92, 2.315, 15.764], [2.398, 5.335, 13.436], [8.346, 2.474, 13.706], [2.904, 0.992, 14.081], [3.698, 6.47, 14.001], [6.271, 6.895, 16.605], [7.278, 6.96, 11.496], [10.019, 5.029, 16.515], [1.046, 3.371, 16.185], [2.672, 8.901, 14.767], [9.005, 8.57, 13.737], [0.568, 6.561, 16.513], [8.791, 7.842, 15.014], [9.883, 3.212, 12.964], [7.35, 1.18, 16.523], [1.751, 3.854, 14.506], [7.573, 6.834, 15.378], [0.416, 8.25, 10.958], [10.076, 3.604, 11.067], [9.201, 2.53, 10.07], [3.751, 7.85, 14.8], [9.894, 6.69, 18.477]]}, "structure_after_r2SCAN": {"cell_angstrom": [10.5, 10.5, 29.0], "elements": "O O Si Si Si O O O Si O O Si O O Si O Si O Si Si O O O O O Si O Si O O O O Si O Si Si O O Si O O O O Si O O O O O O Si O O Si O O O O O O Si O Si O Si Si O O O Si Si O O O O O O O Hf O O Hf O Hf O Hf Hf O Hf O Hf Hf O O Hf O O O Hf O O O O O O Hf O O Hf O O Hf O O Hf O Hf O Hf O Hf Hf Hf O Hf O Hf O O O Hf O O O O O O O O O Hf O O Hf O O O O Nb Nb O O Nb O O Nb O O Nb Be O O O O O Nb O Be O", "tags": "1110001110011001101110100001111000000010001001111010111100111110101110002211112111212211122112112221222112211121111121111221221112121211221111121111111111111111111111111", "positions_angstrom": [[6.702, 8.946, 9.906], [1.009, 0.373, 10.201], [1.304, 7.01, 10.69], [5.177, 0.056, 6.745], [10.236, 8.836, 7.13], [8.065, 0.122, 8.444], [3.224, 4.193, 12.01], [3.382, 9.913, 9.788], [4.272, 1.438, 13.907], [1.141, 4.42, 7.524], [4.697, 5.555, 5.564], [2.955, 3.55, 10.508], [5.192, 0.192, 14.445], [2.021, 5.082, 5.159], [1.091, 3.98, 5.958], [2.83, 7.502, 10.613], [3.45, 8.919, 11.068], [6.965, 6.523, 6.707], [10.421, 9.663, 10.237], [5.635, 4.89, 9.532], [1.036, 6.294, 9.266], [5.476, 10.496, 8.308], [8.245, 6.873, 9.1], [4.266, 1.364, 6.346], [8.49, 2.088, 6.715], [3.159, 6.142, 5.69], [2.283, 10.496, 5.374], [6.702, 10.45, 9.335], [8.396, 0.658, 13.551], [2.615, 9.591, 12.228], [5.301, 6.469, 9.886], [9.384, 10.019, 6.335], [2.674, 8.983, 5.888], [4.204, 9.258, 6.465], [2.622, 1.268, 6.358], [8.585, 3.684, 6.371], [8.774, 4.814, 7.552], [2.877, 6.382, 7.277], [2.43, 0.702, 9.492], [6.706, 0.15, 6.138], [2.934, 7.616, 5.006], [1.292, 8.655, 6.719], [0.38, 10.266, 13.452], [8.154, 0.487, 6.866], [1.854, 2.555, 5.779], [9.276, 10.138, 11.293], [3.155, 4.673, 9.299], [4.55, 2.699, 14.876], [5.074, 3.56, 10.43], [9.471, 7.399, 6.938], [5.831, 2.311, 11.34], [7.084, 4.106, 5.78], [1.639, 1.99, 16.604], [1.978, 10.037, 13.647], [6.414, 1.135, 10.401], [4.918, 8.491, 11.608], [10.009, 3.853, 5.525], [5.543, 4.683, 7.928], [1.025, 6.373, 14.556], [1.233, 5.988, 11.954], [8.045, 6.011, 10.45], [4.6, 8.064, 15.776], [9.354, 9.959, 12.937], [2.164, 1.002, 7.918], [6.022, 7.723, 10.713], [2.068, 5.464, 8.34], [3.18, 1.989, 10.114], [4.713, 1.747, 12.359], [7.058, 2.856, 12.258], [8.352, 6.4, 7.57], [6.032, 5.204, 6.454], [10.206, 9.215, 8.711], [9.076, 3.312, 21.942], [1.57, 10.173, 21.323], [7.56, 3.378, 17.555], [5.047, 5.144, 16.313], [1.71, 4.865, 16.819], [4.418, 6.91, 18.14], [3.012, 8.573, 21.772], [1.602, 7.311, 17.543], [7.498, 4.489, 19.984], [8.599, 8.48, 17.978], [9.654, 8.656, 23.586], [5.634, 3.769, 20.54], [1.601, 1.578, 23.248], [2.782, 1.536, 21.585], [5.542, 10.306, 16.317], [4.764, 5.728, 20.698], [5.824, 3.13, 16.419], [3.83, 3.355, 21.738], [8.387, 1.393, 21.737], [0.122, 0.039, 19.628], [1.795, 10.126, 18.457], [6.511, 4.729, 22.482], [5.524, 10.501, 20.652], [9.14, 1.502, 19.781], [9.467, 7.006, 21.701], [6.913, 7.719, 23.513], [5.638, 6.593, 22.561], [9.418, 7.903, 15.955], [9.581, 10.148, 21.447], [1.205, 3.528, 21.448], [1.682, 8.624, 23.402], [6.483, 1.921, 20.909], [7.174, 4.722, 10.018], [0.327, 6.899, 23.162], [1.424, 6.788, 21.463], [4.93, 9.336, 18.972], [5.818, 7.484, 19.559], [2.217, 5.31, 19.62], [1.593, 5.003, 23.471], [3.023, 1.266, 18.08], [1.294, 3.505, 10.543], [7.192, 3.461, 14.922], [8.746, 1.71, 17.319], [9.41, 10.334, 17.798], [8.42, 5.216, 21.703], [7.41, 8.876, 19.65], [0.987, 3.57, 19.41], [7.107, 6.49, 17.994], [0.748, 6.927, 19.509], [2.724, 5.149, 21.762], [0.212, 3.361, 23.142], [2.608, 8.092, 19.87], [8.083, 8.516, 22.108], [9.596, 1.396, 23.43], [3.126, 8.646, 17.95], [10.049, 5.078, 19.934], [3.576, 10.201, 16.801], [7.08, 10.309, 22.106], [3.532, 5.031, 17.941], [9.617, 5.187, 23.483], [6.826, 8.757, 16.884], [5.097, 8.364, 21.324], [7.124, 6.864, 21.105], [10.189, 8.585, 19.494], [3.642, 6.739, 22.823], [4.008, -0.003, 22.01], [4.937, 1.581, 17.339], [4.078, 1.27, 19.896], [8.63, 4.875, 18.338], [1.462, 1.662, 19.849], [5.122, 3.991, 18.609], [0.388, 10.246, 23.036], [9.419, 5.453, 11.016], [2.745, 3.248, 18.457], [10.125, 3.281, 17.953], [9.59, 2.273, 15.55], [2.35, 5.3, 13.294], [8.211, 2.508, 13.751], [2.705, 0.972, 13.944], [3.57, 6.509, 13.892], [6.001, 6.858, 16.292], [7.229, 6.956, 11.49], [9.732, 4.987, 16.136], [0.715, 3.363, 15.888], [2.346, 8.865, 14.674], [8.758, 8.587, 13.458], [0.289, 6.545, 16.174], [8.462, 7.819, 14.68], [9.72, 3.307, 12.988], [7.138, 1.114, 16.366], [1.632, 3.816, 14.312], [7.223, 6.84, 14.983], [0.369, 8.27, 10.962], [10.033, 3.641, 11.099], [9.145, 2.582, 10.107], [3.487, 7.881, 14.66], [9.68, 6.659, 18.105]]}, "run_times": ["melt and quench of 2 cells with the learned potential PET-MAD, 64 runs (169 atoms): 3,645 to 6,798 s each on 4 vCPUs (AMD EPYC).", "r²SCAN relaxation, 128 runs (169 atoms): 113 to 1,267 s each on 16 vCPUs (AMD EPYC, Intel Xeon).", "HSE06 single point, 4 runs (169 atoms): 490 to 841 s each on 16 vCPUs (AMD EPYC, Intel Xeon)."]}